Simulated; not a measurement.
{"property": "binding of a point defect to a dislocation", "host": "ZnTe", "host_structure": "zinc-blende", "dislocation": "30° Shockley partial", "burgers_vector": "1/6⟨112⟩, 2.50 Å long", "line": "⟨110⟩", "glide_plane": "{111}", "core": "Te core", "form": "a bonding that the learned potential proposed", "defect": "Te in place of Zn", "series": ["Substitutes for Zn, and its vacancy, at the 30° Shockley partial (Te core) in ZnTe, by defect", "Te in place of Zn at the dislocations of ZnTe, by dislocation"], "definition": "The defect's energy in the perfect crystal less that at its best place found at the core, each over the same cell without it, so that a positive value means attraction. The defect is defined by the atoms added and removed, and may take any shape. The main value has the Fermi level at the middle of each method's own gap, and on each side the charge that HSE06 makes stable there, among those found. The cores' own bands keep their filling.", "cell": "A periodic cell of 576 atoms, 17.3 Å long along the line, has two straight dislocations of opposite sign, joined by a ribbon of intrinsic stacking fault. Each lies 21 Å from the nearest other, and the cell was strained to cancel its mean stress, except along the line. The two cores are chemically unlike, and can carry opposite charges, which shifts each one's electrostatic potential. One dislocation takes the defect.", "method": "Plane-wave PAW DFT in our DFT code, at 0 K, with no vibrations or spin–orbit coupling. Every run has a cutoff of 330 eV (the middle of its fade, and below the program's default for many elements), with our DFT code's larger frozen core for Te, and Gaussian smearing of 0.01 eV. r²SCAN relaxed the structures, at its own lattice. The values in HSE06 and a dielectric-dependent r²SCAN hybrid (12.7% exact exchange, which is 1/ε∞ in r²SCAN) are single points on those. Each supercell's energy follows our DFT code's search for lower electronic states, magnetic ones included. The reference is a perfect supercell of 576 atoms with the same length along the line. Forces are under 0.02 eV/Å, at the k-point (¼, ¼, ¼). Charged cells have Kumagai and Oba's correction, with r²SCAN's static permittivity (a mean of 10.5), and the two cells are aligned by the potential at the atoms farthest from the cores. A charge counts only where our own test finds its carriers bound to the defect, and not spread through the cell or along a core. A carrier that only a hybrid's own relaxation would trap is missed.", "search": "At the core the learned potential PET-MAD made 62 relaxations, from unlike sites and from random leaps. At each charge of the main search another learned potential relaxed 42 starts. DFT relaxed 38 structures: the lowest of those and some sites picked for their strain or bonding, and at other charges its own lowest and some with a bond opened. The perfect crystal was searched likewise, with 23 in DFT.", "known_errors": "This kind of calculation missed its small check against measurements. In Si, r²SCAN binds neutral O 44% and neutral B 90% more strongly than measured, and neutral Au 53% more weakly, though measurements average over sites. A weaker check of sites, mostly against images of nitride alloys, passed with 9 of 10: in eight cases in GaN, AlN and diamond (four from one experiment) r²SCAN puts the solute on the observed side of the core, as its size alone would, and in GaN it picks the dislocation that gathers more Al, but not the one that gathers more Mg. Binding energies in other hosts, and the charge levels, are unchecked. In 15 repeats, a cell with 1.8 times the atoms changed r²SCAN's binding by 0.025 eV (3%) on average, and by up to 0.08 eV (20%) for a charged dopant in GaAs. In 5, a longer line changed it by 0.016 eV (1%) on average. In 29 random cases, two searches from different seeds, one twice as wide and neither with exchanges of atoms, gave main values within 0.05 eV in 25. For a vacancy and an interstitial in SiC they differed by 0.6 and 0.7 eV (19 and 66%). In 6 cases the energy at some charge differed by over 0.1 eV, so the other charges and the levels are less sure. On 67 bindings in 14 semiconductors, r²SCAN in VASP differed by 0.024 eV (2%) on average, and at most by 0.18 eV (43%), for Cu in InP. That leaves out five in which VASP ended in another spin state, and those in which it gave no value. In 58 tests of r²SCAN, PBEsol and RPBE on small cells, these settings gave forces within 0.5% of those at 600 eV with the default cores.", "doubts": ["Some of these results are doubtful; see the notes after them."], "charge": {"at_the_core": 0, "in_the_perfect_crystal": 0}, "binding_energy_eV": {"r²SCAN": 1.12, "HSE06": 1.1, "dielectric-dependent r²SCAN hybrid": 1.11}, "by_charge": {"+3": {"r²SCAN at the core": "4 Te at 2.79–3.21 Å, 1.0 μB, but not stable while the clean core is neutral, so the core itself may hold these carriers", "r²SCAN in the perfect crystal": "not calculated"}, "+2": {"r²SCAN at the core": "4 Te + 1 Zn at 2.82–3.45 Å, 0.0 μB, but not stable while the clean core is neutral, so the core itself may hold these carriers", "r²SCAN in the perfect crystal": "4 Te at 2.96–2.97 Å, 0.0 μB"}, "+1": {"r²SCAN at the core": "4 Te + 1 Zn at 2.86–3.51 Å, 1.0 μB", "r²SCAN in the perfect crystal": "4 Te at 2.92–3.36 Å, 1.0 μB", "binding_eV": {"r²SCAN": 1.49, "HSE06": 1.56}}, "0": {"r²SCAN at the core": "1 Zn + 2 Te at 2.64–2.90 Å, 0.0 μB", "r²SCAN in the perfect crystal": "3 Te at 2.90–2.91 Å, 0.0 μB", "binding_eV": {"r²SCAN": 1.12, "HSE06": 1.1}}, "−1": {"r²SCAN at the core": "1 Zn + 2 Te at 2.60–2.96 Å, 1.0 μB", "r²SCAN in the perfect crystal": "3 Te + 2 Zn at 2.88–3.54 Å, 1.0 μB"}, "−2": {"r²SCAN at the core": "1 Zn + 2 Te at 2.57–3.12 Å, 0.0 μB", "r²SCAN in the perfect crystal": "2 Zn + 2 Te at 2.74–3.05 Å, 0.0 μB"}}, "charge_levels": {"about": "Transitions between the charges that count, in eV above the perfect crystal's valence edge, so with no shallow, hydrogen-like ones. HSE06 has only the charges that r²SCAN makes stable, or nearly so, in or near its gap, at the core or in the crystal. The core's are given only within the window in which the clean core stays neutral, as judged by the clean array's bands and by opening or forming a bond to trap two carriers, with like trials of one. Here it's narrowed by a deeper trap, which separate runs found by relaxing a guest's charged form without the guest.", "r²SCAN": {"crystal's_gap": 1.8, "in_the_perfect_crystal": {"+1/0": 0.32, "0/−1": 1.3, "−1/−2": 1.32}, "window": [0.48, 1.64], "at_the_core": {"+1/0": 0.69, "0/−1": 1.5, "−1/−2": 1.53}, "binding_eV_with_the_Fermi_level_at_the_window's_ends": [1.32]}, "HSE06": {"crystal's_gap": 2.24, "in_the_perfect_crystal": {"+2/+1": 0.19, "+1/0": 0.48, "0/−2": 1.58}, "window": [0.8, 2.08], "at_the_core": {"+1/0": 0.94, "0/−2": 1.85}, "binding_eV_with_the_Fermi_level_at_the_window's_ends": [1.24]}}, "by_place": {"about": "r²SCAN's binding at each unlike place that it relaxed, with the charge 0 there and in the perfect crystal.", "columns": ["x from the core's middle (Å)", "y", "the clean site's volume (% over the crystal's)", "nearest atoms", "binding (eV)"], "rows": [[-2.2, 0.3, -2.2, "1 Zn + 2 Te at 2.64–2.90 Å", 1.12], [-1.6, 0.6, -2.2, "3 Te at 2.75–3.09 Å", 0.9], [1.1, 0.6, -2.0, "3 Te at 2.74–3.11 Å", 0.86], [-0.6, 4.1, 3.4, "3 Te at 2.86–3.00 Å", 0.59], [0.1, -0.5, -2.2, "3 Te at 2.83–2.94 Å", 0.58], [3.2, 4.2, 4.3, "3 Te at 2.83–2.98 Å", 0.52], [-11.5, 10.1, 0.0, "3 Te at 2.90–2.92 Å", 0.0, "between the dislocations"]]}, "structures_in_r²SCAN": {"about": "Of the main states. Atoms are given in Å from the guest, with z along the line, and at the core y normal to {111}. The crystal's nearest neighbours are 2.65 Å apart. A Löwdin charge depends on its basis, and suits only a comparison of the two places.", "clean_core": {"period_ang": 8.65, "in_8.65_ang_of_line": {"rings_of_3_4_5_or_7_atoms": {"4": 1}, "atoms_without_their_four_usual_neighbours": {"Te bonded to 3 Zn": 2}}, "shortest_and_longest_bonds_ang": {"Zn–Te": [2.56, 2.75]}, "least_and_greatest_bond_angle_deg": [84, 134]}, "at_the_core": {"ang_from_the_core's_middle": 2.2, "side": "level with its middle", "clean_site's_Voronoi_volume_percent_over_the_crystal's": -2.2, "clean_site's_neighbours": {"Te": 4}, "nearest_atoms": "1 Zn + 2 Te at 2.64–2.90 Å", "ang_off_its_site": 1.58, "host_atoms_that_moved_over_0.3_bonds": 3, "Lowdin_charge_e": -0.29, "moment_added_to_the_cell_muB": 0.0, "atoms": ["Te 0.00 0.00 0.00", "Zn -2.39 0.32 -1.09", "Te 0.03 -0.82 2.73", "Te 0.19 -0.93 -2.74", "Zn 2.65 0.03 -2.50", "Te 3.61 -0.60 -0.17", "Te 2.02 2.73 1.41", "Te -1.94 2.96 -1.13", "Zn 0.76 3.63 -0.72", "Zn -2.39 0.11 2.98", "Te -3.78 -0.72 0.86", "Zn 0.14 -3.46 -2.02", "Zn 0.03 -3.42 2.44", "Te 1.30 -4.19 0.21", "Te 2.04 2.72 -2.87", "Te -1.90 2.78 3.23"]}, "in_the_perfect_crystal": {"nearest_atoms": "3 Te at 2.90–2.91 Å", "ang_off_its_site": 0.97, "host_atoms_that_moved_over_0.3_bonds": 0, "Lowdin_charge_e": 0.05, "moment_added_to_the_cell_muB": 0.0, "relaxation_volume_from_the_cell's_pressure_ang3": 27.0, "atoms": ["Te 0.00 0.00 0.00", "Te 1.46 -0.05 -2.51", "Te 1.46 -0.05 2.51", "Te -2.91 -0.05 0.00", "Te 0.00 3.67 0.00", "Zn -2.58 -2.68 0.00", "Zn 1.29 -2.69 -2.23", "Zn 1.29 -2.69 2.23", "Te -1.25 -3.45 2.16", "Te -1.25 -3.45 -2.16", "Te 2.50 -3.45 0.00", "Zn -0.04 1.04 4.42", "Zn -0.04 1.04 -4.42", "Zn -3.82 1.04 2.25", "Zn -3.82 1.04 -2.25", "Zn 3.87 1.04 -2.18", "Zn 3.87 1.04 2.18"]}}, "notes_on_the_results": {"doubts": ["Atoms over two bonds from the defect moved by up to 1.5 Å, so the core has shifted or been rebuilt, and the value holds for one defect in each 17 Å of line."]}, "run_times": ["r²SCAN relaxation of the host alone in the dipole's cell, with a search for lower electronic states, in our DFT code (576 atoms): 57 s on one H100.", "a search of a defect's sites and shapes, with the learned potential PET-MAD, 2 runs (576 atoms): 285 to 305 s each on 16 vCPUs (AMD EPYC 9755).", "r²SCAN relaxation of the defect in the dipole's cell, with a search for lower electronic states, in our DFT code, 38 runs (576 atoms): 58 to 268 s each on one H100.", "relaxations with a learned potential, and not DFT, 11 runs (576 atoms): 3 to 12 s each on one shared H100.", "r²SCAN relaxation of the host after the guest has left, in the dipole's cell, with a search for lower electronic states, in our DFT code, 12 runs (576 atoms): 62 to 78 s each on one H100.", "HSE06 single point of the defect in the dipole's cell, with a search for lower electronic states, in our DFT code, 7 runs (576 atoms): 132 to 154 s each on one H100.", "HSE06 single point of the host alone in the dipole's cell, with a search for lower electronic states, in our DFT code (576 atoms): 124 s on one H100.", "r²SCAN relaxation of carriers that the clean core traps, in the dipole's cell, with a search for lower electronic states, in our DFT code, 7 runs (576 atoms): 152 to 400 s each on one H100.", "HSE06 single point of carriers that the clean core traps, in the dipole's cell, with a search for lower electronic states, in our DFT code, 2 runs (576 atoms): 153 to 161 s each on one H100.", "dielectric-dependent r²SCAN hybrid single point of the defect in the dipole's cell, with a search for lower electronic states, in our DFT code (576 atoms): 192 s on one H100.", "dielectric-dependent r²SCAN hybrid single point of the host alone in the dipole's cell, with a search for lower electronic states, in our DFT code (576 atoms): 190 s on one H100.", "r²SCAN relaxation of the host alone in the perfect supercell, with a search for lower electronic states, in our DFT code (576 atoms): 49 s on one H100.", "r²SCAN relaxation of the defect in the perfect supercell, with a search for lower electronic states, in our DFT code, 23 runs (576 atoms): 60 to 141 s each on one H100.", "HSE06 single point of the defect in the perfect supercell, with a search for lower electronic states, in our DFT code, 5 runs (576 atoms): 131 to 149 s each on one H100.", "HSE06 single point of the host alone in the perfect supercell, with a search for lower electronic states, in our DFT code (576 atoms): 127 s on one H100.", "dielectric-dependent r²SCAN hybrid single point of the defect in the perfect supercell, with a search for lower electronic states, in our DFT code (576 atoms): 186 s on one H100.", "dielectric-dependent r²SCAN hybrid single point of the host alone in the perfect supercell, with a search for lower electronic states, in our DFT code (576 atoms): 191 s on one H100."]}